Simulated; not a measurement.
{"molecule": "MoCp2F2", "what": "The cross section and rate for the ionisation of bis(cyclopentadienyl)difluoromolybdenum by electrons, with its polarisability, in the gas", "formula": "C10H10F2Mo", "ligands": {"Cp": "cyclopentadienyl"}, "about": "Each species is calculated as one molecule in vacuum, in its lowest form found. Molecules are chosen to fill series, and some have never been made.", "series": ["The ions of MoF2X2, in the gas", "The ions of MoCp2X2, in the gas", "The ions of MoCpₙF2, in the gas", "The ions of MoCp2Fₙ, in the gas"], "method": {"structure": "The lowest form found of the neutral, a singlet, from starts that the learned potential OrbMol-v2 proposed. It was relaxed in ωB97X-D3(BJ), in PySCF.", "cross_section": "The binary-encounter-Bethe (BEB) model of Kim and Rudd (Phys. Rev. A 50, 3954), a formula with no fitted constant, on the binding and kinetic energies of Hartree–Fock orbitals from PySCF 2.15.1. Those are in def2-TZVP. The level with the largest share (98%) of the orbital that ωB97X-D3(BJ)'s ion lacks is moved to ωB97M-V's vertical ionisation energy, as is any that lies above that, and the others keep Hartree–Fock's energies, which are often too deep. The rates depend strongly on those levels, so they're rougher than the peak. It's the total over all the ions that a collision gives, but leaves out excitation followed by autoionisation. Orbitals of like energies are listed together. Atoms beyond Ne have that basis uncontracted, and SBKJC core potentials, after Huo and Kim (Chem. Phys. Lett. 319, 576). Ionisation from those cores is left out.", "on_G₀W₀'s_levels": "The same sum, on ωB97X-D3(BJ)'s orbitals in that basis, with their binding energies from PySCF's G₀W₀ (density-fitted, by analytic continuation), and with no level moved. Each estimates a band of the photoelectron spectrum, without spin–orbit coupling, though beyond about 20 eV a real band often breaks up into satellites. Levels that DFT puts deeper than 40 eV only keep DFT's energies, and are marked so. A level's make-up is Löwdin's, in the free atoms' orbitals.", "dipole_and_polarisability": "ωB97M-V without its VV10 term, in PySCF, with all electrons in x2c-TZVPPall and diffuse functions. The polarisability is the electronic part alone, from the dipole in small static fields."}, "checks_against_measurements": ["On 1 measured peak cross section of a transition metal's compound, BEB on Hartree–Fock's levels is off by 0.30 Å² (2.0%), but that is too few to judge. BEB on G₀W₀'s levels is off by 9.7%.", "The rates, and the cross sections away from the peak, aren't checked.", "On 23 measured first photoelectron bands of transition metals' compounds (mostly closed shells), G₀W₀ is off by a mean of 0.25 eV (2.6%) and at most 0.7 eV, which passes the limit of 5% that was set beforehand. Their deeper levels aren't checked.", "On 16 measured polarisabilities (of hydrides, halides, three metallocenes and OsO4), ωB97M-V is off by a mean of 0.31 Å³ (3.6%), which passes the limit of 6% that was set beforehand, as do its trends. It had no case like this one, so this counts as unchecked."], "vertical_ionisation_energy_eV": {"ωB97M-V": 6.71, "PBE0-D3(BJ)": 6.58, "r²SCAN-D4": 6.5, "B2GP-PLYP-D3(BJ)": 6.6}, "Hartree–Fock_orbitals_[binding_eV,kinetic_eV,electrons]": [[8.7, 58.5, 2, "moved to the ionisation energy"], [9.5, 43.6, 2], [9.9, 32.7, 2], [10.4, 41.3, 2], [10.9, 33.7, 2], [13.4, 85.3, 2], [13.9, 41.1, 2], [14.2, 72.1, 4], [14.5, 73.3, 2], [14.9, 55.7, 4], [15.1, 41.7, 6], [15.5, 49.5, 2], [16.0, 34.2, 8], [16.4, 35.1, 2], [20.1, 26.9, 4], [20.8, 36.6, 6], [21.4, 34.8, 2], [27.1, 41.5, 8], [32.8, 39.2, 4], [38.5, 105.3, 4], [51.8, 50.0, 6], [83.2, 33.0, 2], [306.5, 435.9, 20], [711.5, 1013.4, 4]], "BEB_cross_section_Å²": {"8 eV": 0.284, "10 eV": 0.786, "12 eV": 1.96, "15 eV": 3.91, "20 eV": 8.97, "30 eV": 17.2, "50 eV": 24.8, "70 eV": 26.9, "100 eV": 26.8, "200 eV": 22.1, "500 eV": 13.3, "1000 eV": 8.19}, "its_peak": {"eV": 82, "Å²": 27.2}, "BEB_rate_coefficient_for_Maxwellian_electrons_m³_per_s": {"kT = 2 eV": {"value": 1.2e-15, "with_the_methods'_highest_and_lowest_ionisation_energies": [1.2e-15, 1.3e-15]}, "kT = 3 eV": {"value": 6.7e-15, "with_the_methods'_highest_and_lowest_ionisation_energies": [6.7e-15, 7.1e-15]}, "kT = 5 eV": {"value": 3.6e-14, "with_the_methods'_highest_and_lowest_ionisation_energies": [3.6e-14, 3.7e-14]}, "kT = 10 eV": {"value": 1.8e-13, "with_the_methods'_highest_and_lowest_ionisation_energies": [1.8e-13, 1.8e-13]}}, "on_G₀W₀'s_levels": {"G₀W₀_levels_[binding_eV,kinetic_eV,electrons,make-up]": [[6.7, 58.1, 2, "64% Mo 4d"], [9.1, 54.3, 2, "56% C 2p, 29% F 2p"], [9.5, 43.4, 2, "76% C 2p"], [9.8, 57.8, 2, "47% C 2p, 38% F 2p"], [10.4, 37.8, 2, "77% C 2p"], [11.1, 79.1, 2, "85% F 2p"], [12.1, 62.0, 4, "55% F 2p, 26% C 2p"], [12.1, 74.4, 2, "80% F 2p"], [12.5, 75.9, 2, "75% F 2p"], [12.8, 70.7, 2, "74% F 2p"], [13.1, 35.6, 2, "78% C 2p"], [13.6, 38.1, 6, "74% C 2p"], [13.9, 37.5, 2, "74% C 2p"], [14.5, 29.3, 2, "83% C 2p"], [14.5, 34.6, 8, "69% C 2p, 23% H 1s"], [18.1, 27.4, 4, "54% C 2p, 29% H 1s"], [18.4, 37.4, 6, "50% C 2p, 25% C 2s"], [18.9, 35.3, 2, "47% C 2p, 25% C 2s"], [23.2, 42.3, 8, "54% C 2s, 29% C 2p"], [27.5, 40.0, 4, "61% C 2s, 24% C 2p"], [32.3, 106.4, 4, "92% F 2s"], [45.9, 50.1, 4, "96% Mo 4p", "DFT's"], [46.7, 49.4, 2, "95% Mo 4p", "DFT's"], [73.3, 33.2, 2, "95% Mo 4s", "DFT's"], [280.5, 435.4, 20, "99% C 1s", "DFT's"], [670.5, 1012.9, 4, "100% F 1s", "DFT's"]], "BEB_cross_section_Å²": {"8 eV": 0.292, "10 eV": 0.914, "12 eV": 2.2, "15 eV": 5.3, "20 eV": 11.8, "30 eV": 21.4, "50 eV": 29.6, "70 eV": 31.7, "100 eV": 31.3, "200 eV": 25.4, "500 eV": 15.2, "1000 eV": 9.31}, "its_peak": {"eV": 78, "Å²": 31.9}, "BEB_rate_coefficient_for_Maxwellian_electrons_m³_per_s": {"kT = 2 eV": 1.4e-15, "kT = 3 eV": 8.4e-15, "kT = 5 eV": 4.6e-14, "kT = 10 eV": 2.2e-13}, "agreement": "Its first level, at 6.69 eV, is within 1% of ωB97M-V's vertical ionisation energy. Its peak is 17% above that on Hartree–Fock's levels, and its rate at kT = 3 eV is 24% above theirs."}, "in_ωB97M-V": {"dipole_moment_D": 5.36, "mean_polarisability_Å³": 20.5}, "atoms_in_ωB97X-D3(BJ)_Å": "Mo 0.000 0.000 0.000; C 0.244 1.402 1.727; C -0.853 1.887 0.938; C -0.297 2.307 -0.302; C 1.088 2.058 -0.294; C 1.450 1.473 0.950; H 0.188 1.118 2.772; H -1.891 1.990 1.247; H -0.868 2.628 -1.171; H 1.744 2.158 -1.157; H 2.456 1.210 1.271; C -1.086 -2.076 -0.128; C -1.444 -1.395 1.069; C -0.235 -1.262 1.832; C 0.859 -1.809 1.081; C 0.299 -2.324 -0.121; H -1.745 -2.243 -0.977; H -2.448 -1.107 1.371; H -0.175 -0.897 2.852; H 1.898 -1.887 1.393; H 0.868 -2.711 -0.964; F -1.224 0.161 -1.547; F 1.213 -0.279 -1.540", "run_times": ["ωB97X-D3(BJ) relaxations of a neutral species, with its vibrations, and its single points in four functionals and with spin–orbit coupling, and its ions at that structure, its Hartree–Fock orbitals and its dipole in small fields, in PySCF (23 atoms): 2,365 s on 16 vCPUs (Intel Xeon).", "ωB97X-D3(BJ) single points of a neutral and its cation, with the neutral's Hartree–Fock orbitals and G0W0 levels, in PySCF (23 atoms): 460 s on 16 vCPUs (AMD EPYC)."]}